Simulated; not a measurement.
{"formula": "TaBe12", "space_group": "I4/mmm", "property": "relaxed structure and formation energy", "method": {"name": "r²SCAN", "program": "dft", "known_error": "On alloys and other crystals with few anions or none in our tests, it missed measured formation enthalpies by 0.05 eV per atom and volumes by 1.5% on average. Its competing phases and elements may have used one too. Put on one zero, their energies agreed within 0.13 meV per atom in nine of ten, but about one magnetic run in fifty ended in another state."}, "notes": ["A learned potential took the relaxation's first steps, and DFT finished it. No distortion of lower symmetry was looked for, except any that an order of spins or orbitals brings, so the crystal may be unstable against one.", "The values with spin–orbit coupling rest on a further run, with no atom moved. All the others leave it out.", "The hull is built from a list of measured and predicted phases of these elements, in the same method. Most of those were relaxed by a learned potential and then loosely by DFT, which in a few left the potential's cell as it was.", "In our tests the cohesive energies of 22 transition metals missed by 0.4 eV per atom on average, and a compound carries its elements' errors in proportion.", "The states at the Fermi level are averaged over about 0.1 eV.", "A label such as Be1 counts that element's sites, in the structure's order.", "The formation energy is relative to bcc Ta and hcp Be.", "Our list of phases has no other structure of this formula, so none was compared."], "structure": {"cell": {"a": 7.3, "c": 4.198}, "sites": [["Ta", "2a", 0, 0, 0], ["Be", "8f", 0.25, 0.25, 0.25], ["Be", "8i", 0.3519, 0, 0], ["Be", "8j", 0.2842, 0.5, 0]], "relaxed_in": "r²SCAN", "before_relaxation": {"source": "a calculated one from the Materials Project", "space_group": "I4/mmm", "cell": {"a": 7.306, "c": 4.208}, "sites": [["Ta", "2a", 0, 0, 0], ["Be", "8f", 0.25, 0.25, 0.25], ["Be", "8i", 0.3518, 0, 0], ["Be", "8j", 0.2847, 0.5, 0]]}}, "values": {"formation_energy_eV_per_atom": -0.151, "energy_above_hull_meV_per_atom": 0, "cohesive_energy_eV_per_atom": 4.27, "band_gap_eV": 0.0, "states_at_fermi_level_per_eV_per_atom": 0.19, "unenhanced_sommerfeld_coefficient_mJ_per_K2_per_mol_of_atoms": 0.44, "density_g_per_cm3": 4.29, "volume_Å3_per_atom": 8.61, "magnetic_order": "none", "formation_energy_with_spin_orbit_eV_per_atom": -0.15, "band_gap_with_spin_orbit_eV": 0.0, "states_at_fermi_level_with_spin_orbit_per_eV_per_atom": 0.19, "dimensions_of_bonding": 3, "is_polar": false, "nearest_neighbours_Å": {"Be–Be": 2.1, "Ta–Be": 2.57}, "neighbours": {"Ta": "20 Be (4 at 2.57, 8 at 2.62 and 8 at 2.79 Å)", "Be1": "10 Be (2 at 2.10, 4 at 2.12 and 4 at 2.23 Å) and 2 Ta at 2.79 Å [icosahedron]", "Be2": "13 Be at 2.16 to 2.60 Å and 1 Ta at 2.57 Å", "Be3": "10 Be at 2.12 to 2.34 Å and 2 Ta at 2.62 Å [distorted icosahedron]"}, "lowest_mixture_of_other_formulas": [{"formula": "Ta2Be17", "space_group": "R-3m", "share_of_atoms": 0.731, "formation_energy_eV_per_atom": -0.196, "structure_is_from": "the Materials Project"}, {"formula": "Be", "share_of_atoms": 0.269}], "energy_above_that_mixture_meV_per_atom": -8}, "measured": ["Measured: band gap 0 eV (metallic, no gap).", "Measured: density 4.18 g/cm³ (given as specific gravity).", "Measured: density 4.18 g/cm³ (X-ray density)."], "notes_on_the_results": {"notes": ["The relaxed crystal is itself among the listed phases, one from the Materials Project, and the Materials Project or the COD lists a sample in its space group.", "No lower state came from starting with parallel or opposed spins. The first, coarse run had moments, which died in the relaxation."]}, "run_times": {"relaxation_and_ground_state": ["r²SCAN single point, 6 runs (13 atoms): from 5 s (320 k-points, spin-polarised, light settings) to 10 s (768 k-points) on 4 vCPUs (AMD EPYC), summing to 40 s.", "r²SCAN single point, 3 runs (26 atoms, spin-polarised, light settings): from 5 s (160 k-points) to 8 s (180 k-points) on 16 vCPUs (AMD EPYC), summing to 20 s.", "r²SCAN relaxation, 2 runs (13 atoms, 360 k-points, spin-polarised, 5 steps): 7 to 8 s each on 16 vCPUs.", "r²SCAN single point with band energies (13 atoms, 384 k-points, bands at 195 k-points): 4 s on 16 vCPUs (AMD EPYC).", "r²SCAN single point with density of states (13 atoms, 192 k-points, 1,536-point k-mesh for the density of states): 10 s on 4 vCPUs (AMD EPYC).", "r²SCAN+SOC single point with density of states (13 atoms, 192 k-points, 1,536-point k-mesh for the density of states): 10 s on 16 vCPUs (AMD EPYC).", "Together these used 16 vCPU-minutes."]}}